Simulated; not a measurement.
{"formula": "HgCr5Se8", "space_group": "C2/m", "property": "electric field gradients and quadrupole couplings", "method": {"name": "r²SCAN", "program": "dft", "known_error": "These runs use the DFT code's usual PAW data, as the ground state did."}, "notes": ["The gradients are for atoms at rest. Vzz is the tensor's principal value of largest size. A coupling is the size of eQVzz/h, for the isotope's tabulated quadrupole moment Q (Stone, IAEA, INDC(NDS)-0833, 2021). A site's number counts its element's sites in the structure's order.", "Spin–orbit coupling is left out, which can move the gradients at and beside Hg. In our tests it moved some heavy elements' by next to nothing, and Bi's in Bi₂Se₃ by over half.", "We haven't compared a gradient at Hg with measurement, so the known error doesn't cover it.", "The gradients are those of the magnetic state, whose order, uneven filling of the orbitals or slight distortion can give a site a gradient or an asymmetry that the structure's symmetry forbids. Where it makes a site's atoms differ, the largest is given. An NQR line leaves out the hyperfine field of that order, which would split it.", "The remaining notes are on the crystal's structure and ground state.", "Without a U, r²SCAN can turn an insulating sulfide or selenide with moments into a metal, as r²SCAN did GaV₄S₈ in our tests, though most such metals had no gap in HSE06 either.", "r²SCAN can give a metal moments that are too large, or that the real one lacks, and can choose the wrong order.", "r²SCAN's large moments on Cr made several metals' volumes over 5% too large in our tests."], "caution": "Some of these results are doubtful; see the notes after them.", "values": {"sites": {"Hg": {"Vzz_1e21_V_per_m2": 3.05, "asymmetry": 0.01, "Vzz_axis": "at 83° to its shortest bond (to Se)", "isotope": "201Hg", "quadrupole_coupling_size_MHz": 28.6, "highest_NQR_line_MHz": 14.3}, "Cr1": {"Vzz_1e21_V_per_m2": -1.4, "asymmetry": 0.43, "isotope": "53Cr", "quadrupole_coupling_size_MHz": 5.06, "highest_NQR_line_MHz": 2.61}, "Cr2": {"Vzz_1e21_V_per_m2": -0.64, "asymmetry": 0.58, "isotope": "53Cr", "quadrupole_coupling_size_MHz": 2.32, "highest_NQR_line_MHz": 1.22}, "Cr3": {"Vzz_1e21_V_per_m2": -0.69, "asymmetry": 0.8, "isotope": "53Cr", "quadrupole_coupling_size_MHz": 2.5, "highest_NQR_line_MHz": 1.38}, "Se1": {"Vzz_1e21_V_per_m2": 4.42, "asymmetry": 0.36}, "Se2": {"Vzz_1e21_V_per_m2": -4.23, "asymmetry": 0.26}, "Se3": {"Vzz_1e21_V_per_m2": -4.61, "asymmetry": 0.16}, "Se4": {"Vzz_1e21_V_per_m2": 2.09, "asymmetry": 0.98}}}, "structure": {"cell": {"a": 18.93, "b": 3.631, "c": 9.044, "beta": 104.45}, "sites": [["Hg", "2a", 0, 0, 0], ["Cr", "2d", 0, 0.5, 0.5], ["Cr", "4i", 0.157, 0, 0.476], ["Cr", "4i", 0.2046, 0, 0.839], ["Se", "4i", 0.0751, 0, 0.6557], ["Se", "4i", 0.2619, 0, 0.3432], ["Se", "4i", 0.3296, 0, 0.0062], ["Se", "4i", 0.4141, 0, 0.6754]], "relaxed_in": "r²SCAN", "starting_structure": "a calculated one from the Alexandria database"}, "ground_state": {"method": "r²SCAN", "program": "dft", "energy_above_hull_meV_per_atom": 40, "magnetic_order": "ferromagnetic"}, "notes_on_the_results": {"notes": ["At Cr1, Cr2, Cr3, Se1, Se2, Se3 and Se4, a coarser mesh of k-points may change the gradient by up to a quarter, or by 0.04 × 10²¹ V/m² where it is small.", "Where the asymmetry is near 1, Vzz's sign and axis say little.", "The remaining notes are on the crystal's structure and ground state.", "The ground state's Fermi level lies about 0.4 eV below a gap of about 0.3 eV, with 1 hole between them for every 14 atoms."]}, "run_times": {"this_property": ["r²SCAN single point with electric field gradients (14 atoms, 648 k-points, spin-polarised): 2.2 min on 16 vCPUs (Intel Xeon).", "r²SCAN single point with electric field gradients on a coarser k-mesh as a check (14 atoms, 360 k-points, spin-polarised): 2.1 min on 16 vCPUs (Intel Xeon).", "Together these used 69 vCPU-minutes."]}}